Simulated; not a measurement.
{"property": "capture of carriers at a defect's level", "host": "Hf₀.₅Zr₀.₅O₂ in hafnia's polar orthorhombic form, with Hf and Zr in alternate (001) planes", "formula": "HfZrO4", "space_group": "Pc", "defect": "Mg on a site of Hf next to N on a site of O", "symbol": "Mg_Hf–N_O", "level": "(-2/-3)", "lies_on": "site 4 of O's 4 kinds (2 Hf and 2 Zr at a mean 2.19 Å in the crystal)", "series": ["Capture at the levels of Mg_Hf–N_O in Hf₀.₅Zr₀.₅O₂ in hafnia's polar orthorhombic form, with Hf and Zr in alternate (001) planes", "Capture at the (-2/-3) level of Mg_Hf in Hf₀.₅Zr₀.₅O₂ in hafnia's polar orthorhombic form, with Hf and Zr in alternate (001) planes, alone and with a neighbouring defect", "Capture at the (-2/-3) level of N_O in Hf₀.₅Zr₀.₅O₂ in hafnia's polar orthorhombic form, with Hf and Zr in alternate (001) planes, alone and with a neighbouring defect"], "method": "Every value is calculated by DFT, and not measured, in our plane-wave PAW DFT code. Each is under its method's name: the screened hybrid HSE06; DD-r²SCAN, which is r²SCAN with a share of 1/ε∞ = 0.205 of unscreened exact exchange; the middle-range hybrid HISS; or plain r²SCAN, whose gap is too narrow. The cell has 144 sites, on r²SCAN's lattice, with one mean-value k-point and smooth cutoffs centred on 510 eV (HSE06 and HISS) and 540 eV (DD-r²SCAN and r²SCAN). Each charge's start came from a search of many sites, shapes and spins in r²SCAN and HSE06, on an earlier build. HSE06 relaxed those starts. To find two states that a downhill path joins, one charge's structure is then given the other charge and relaxed. Each method relaxed both states at those spins, and followed each along the line through the minima, with closed shells kept unpolarised. Lower electronic states were searched for at both minima's structures, and not at the other points. The points take a looser SCF tolerance than the default, which moved a test's energy by under 0.2 meV. Where the carrier leaves its orbital on the defect, the difference of the two curves is extended as a straight line. Levels have Kumagai and Oba's correction (Phys. Rev. B 89, 195205), and count from that method's own band edges. The ions beyond the cell are added, as a second vibration that a point charge displaces, to the relaxation energies, Huang–Rhys factors, light, barriers and cross-sections. Cross-sections follow Alkauskas, Yan and Van de Walle (Phys. Rev. B 90, 075202), on each method's anharmonic curves. All take HSE06's electron–phonon coupling with the bands within 26 meV of the edge, uncorrected for the cell's charge, and a point charge's Sommerfeld factor at HSE06's harmonic mean mass. That analysis is by our own code. There is no spin–orbit coupling, dispersion term, vibrational entropy or narrowing of the gap by vibrations.", "lab_check": {"result": "This kind missed most of the marks that were set before it was compared with measurements. Only its levels passed. The figures are HSE06's, mostly for Si, Ge and GaN, and no gate oxide or silicon nitride was checked.", "levels": "Passed in HSE06 and DD-r²SCAN, and missed in the other two. 55 of 57 were found, and missed by 0.13 eV on average (10% of the gap), and by up to 0.67. DD-r²SCAN's missed by 0.13, HISS's by 0.18 and r²SCAN's by 0.28. Differences within a host missed by 0.14 eV, which is 90% of their mean size, though those over 0.2 eV had the right sign in 93% of pairs. The only three in oxides (Ga₂O₃ and ZnO) were all about 0.4 eV too shallow (34 to 71% of their depth). HSE06's gaps of GaN and AlN are 8% too narrow, and the other hybrids' 5 to 16% too wide. Oxides' gaps may be further off.", "relaxation_energies": "Missed. 20 were too large by 0.17 eV on average (53% of the measured mean), as an offset and not a factor, and the other hybrids' were larger still. In GaN about 0.07 eV of that comes from how the measured ones are defined. Changes within a host were good to 28%, and those over 0.1 eV had the right sign in 96% of pairs. Ten phonon energies were 37% too low, largely as they leave out the ions beyond the cell.", "light": "Missed. All 16 energies were too low, by 0.45 eV on average (17%; DD-r²SCAN's missed by 12% and HISS's by 11%) and by up to 1.3 in ZnO, though changes over 0.2 eV within a host all had the right sign. Ten widths in GaN were within 11% on average, but their order was unreliable.", "cross_sections": "Missed badly. 30 of 44 got a value. The 16 that release under three times their relaxation energy were off by a median factor of 10, and by up to 10⁵. The other 14 were off by a median factor of about 6,000, and by up to 10¹⁰ or more, nearly all too low, as were all 7 at attractive centres.", "barriers": "Missed. The cross-sections' own had a value for only 11, which missed by 0.02 eV on average, or as much as their size. Of the 16 classical barriers on the curves, 8 were under 0.1 eV, and the rest were 0.12 to 2.3 eV. So a high barrier or a small cross-section here doesn't show that the real capture is slow."}, "known_error": "A random sample, of 69 levels of 25 defects, was repeated in HSE06 in a cell about twice as large, at one k-point. In gaps over 2 eV the levels moved by 0.3% of the gap on average, the relaxation energies by 1.5% of their mean and the barriers by 5% of theirs. In narrower gaps those were 1.3%, 7% and 27%, the last mostly in a few cases. Cross-sections typically moved under twofold, but at worst by over 10⁵ (in Ge). By the later, fuller set of those repeats, about one in nine distances between the minima, and one in seven Huang–Rhys factors, moved by 10% or more. Searching 26 crossings in all coordinates changed their barriers by about 20% of their mean, and lowered 5 by over 0.1 eV. In a small cell, VASP's HSE06 repeated 172 sums of the two relaxation energies to 0.3% of their mean in the wider gaps, and to 0.5% in the narrower. In one more it ended in another electronic state, and was 55% higher. A barrier that rests on an extended curve is rough. Searching 61 defects again, with three times the random moves, found a lower state at 7 of their 183 stable charges (4%).", "definitions": "Q is the mass-weighted distance along the straight line from the higher charge's minimum (x = 0) to the lower's (x = 1). A charge's relaxation energy is its energy at the other's structure above its own minimum. Its phonon energy is from the cell's curvature along Q about that minimum, and its Huang–Rhys factor counts the phonons in its relaxation. A barrier on the curves is the least classical energy at which the two states meet, with the carrier at its band's edge. Tunnelling or a crossing off the line can make a real activation energy far lower, and a repulsive centre's field adds to it. Marcus's is (released − λ)²/4λ, for the mean relaxation energy λ, where the two are within twofold. A capture is inverted if it releases more than the final charge's relaxation energy. Light's energies are vertical ones, between the level and that band's edge. They're given where they lie in the gap and both charges keep the carrier on the defect, and don't show that it glows. A width is at half height, for a Gaussian. It takes one vibration along the line for all those in the cell, and so is narrower than they would give wherever soft and stiff ones both take part. A cross-section is for direct capture by many phonons alone, into one final structure, and is the coefficient over √(3kT/m), with the density-of-states mass. It leaves out capture through excited or hydrogen-like states, other vibrations, Auger capture and light, so a real one can be far larger. The carrier is taken to be in its band, though many oxides trap holes by themselves. A host's atom between the sites, with an empty site beside it, has sometimes just swung aside by about 1 Å, with its bonds whole. A small v is a vacancy.", "notes_with_values_in_HSE06_unless_they_name_another_method": ["In this host HSE06 traps a hole with no defect, about 0.35 eV from its band's edge. So a defect binds one only by as much as its level is deeper than that.", "Some of these results are doubtful; see the notes after them."], "band_gap_eV": {"HSE06": 5.62, "DD-r²SCAN": 6.33, "HISS": 6.49, "r²SCAN": 4.47}, "level_above_valence_band_eV": {"HSE06": 2.43, "DD-r²SCAN": 2.89, "HISS": 3.14, "r²SCAN": 1.73}, "distance_between_the_minima_u½Å": {"HSE06": 2.7, "DD-r²SCAN": 2.72, "HISS": 2.78, "r²SCAN": 2.57}, "longest_move_of_an_atom_Å": {"HSE06": 0.14, "DD-r²SCAN": 0.14, "HISS": 0.15, "r²SCAN": 0.13}, "part_of_each_relaxation_energy_from_ions_beyond_the_cell_eV": 0.29, "states": [{"charge": -2, "net_spin_μB": 1, "structure_in_HSE06": "One Mg lies on a 7-fold site of Hf, with 6 O at 2.00 to 2.47 Å and 1 N at 2.45 Å. One N lies on a 4-fold site of O, with 1 Hf at 2.11 Å, 2 Zr at 2.17 to 2.18 Å, 1 Mg at 2.45 Å and 6 O at 2.51 to 2.74 Å. Those two atoms are 2.45 Å apart.", "relaxation_energy_eV": {"HSE06": 1.19, "DD-r²SCAN": 1.24, "HISS": 1.33, "r²SCAN": 1.06}, "phonon_energy_meV": {"HSE06": 32, "DD-r²SCAN": 33, "HISS": 33, "r²SCAN": 31}, "Huang_Rhys_factor": {"HSE06": 32.0, "DD-r²SCAN": 33.0, "HISS": 35.0, "r²SCAN": 28.0}}, {"charge": -3, "net_spin_μB": 0, "structure_in_HSE06": "One Mg lies on a 7-fold site of Hf, with 6 O at 2.09 to 2.60 Å and 1 N at 2.21 Å. One N lies on a 4-fold site of O, with 1 Hf at 2.05 Å, 2 Zr at 2.05 to 2.10 Å, 1 Mg at 2.21 Å and 3 O at 2.58 to 2.66 Å. Those two atoms are 2.21 Å apart.", "relaxation_energy_eV": {"HSE06": 1.23, "DD-r²SCAN": 1.27, "HISS": 1.34, "r²SCAN": 1.13}, "phonon_energy_meV": {"HSE06": 34, "DD-r²SCAN": 35, "HISS": 35, "r²SCAN": 34}, "Huang_Rhys_factor": {"HSE06": 31.0, "DD-r²SCAN": 32.0, "HISS": 34.0, "r²SCAN": 28.0}}], "electron_capture": {"reaction": "Mg_Hf–N_O(-2) + e⁻ → Mg_Hf–N_O(-3)", "centre": "repulsive", "energy_released_eV": {"HSE06": 3.19, "DD-r²SCAN": 3.44, "HISS": 3.35, "r²SCAN": 2.74}, "Marcus's_barrier_eV": {"HSE06": 0.81, "DD-r²SCAN": 0.95, "HISS": 0.76, "r²SCAN": 0.62}, "emitted_light_eV": {"HSE06": 1.96, "DD-r²SCAN": 2.17, "HISS": 2.01, "r²SCAN": 1.61}, "its_width_at_0_K_eV": {"HSE06": 0.54, "DD-r²SCAN": 0.55, "HISS": 0.56, "r²SCAN": 0.53}, "absorbed_light_that_frees_the_carrier_eV": {"HSE06": 4.38, "DD-r²SCAN": 4.68, "HISS": 4.68, "r²SCAN": 3.8}, "direct_multiphonon_cross_section_at_300_K_cm²": {"HSE06": "under 1e-24", "DD-r²SCAN": "under 1e-24", "HISS": "under 1e-24", "r²SCAN": "under 1e-24"}, "in_HSE06": {"coupling_eV_per_u½Å": 0.0034, "coupling_taken_at": "Mg_Hf–N_O(-3)", "Sommerfeld_factor_at_300_K": 0.0004}}, "hole_capture": {"reaction": "Mg_Hf–N_O(-3) + h⁺ → Mg_Hf–N_O(-2)", "centre": "attractive", "energy_released_eV": {"HSE06": 2.43, "DD-r²SCAN": 2.89, "HISS": 3.14, "r²SCAN": 1.73}, "barrier_rests_on_an_extended_curve_in": "HSE06 and r²SCAN", "Marcus's_barrier_eV": {"HSE06": 0.31, "DD-r²SCAN": 0.53, "HISS": 0.61, "r²SCAN": 0.09}, "emitted_light_eV": {"HSE06": 1.24, "DD-r²SCAN": 1.65, "HISS": 1.81, "r²SCAN": 0.67}, "its_width_at_0_K_eV": {"HSE06": 0.53, "DD-r²SCAN": 0.55, "HISS": 0.57, "r²SCAN": 0.5}, "absorbed_light_that_frees_the_carrier_eV": {"HSE06": 3.66, "DD-r²SCAN": 4.16, "HISS": 4.49, "r²SCAN": 2.85}, "doubts_on_the_cross_section": "With the coupling at Mg_Hf–N_O(-3) instead, HSE06 gives 1.3e-18 cm². An attractive centre often captures much faster through its hydrogen-like states.", "direct_multiphonon_cross_section_at_300_K_cm²": {"HSE06": 4.8e-21, "DD-r²SCAN": 2.2e-23, "HISS": 5.7e-24, "r²SCAN": 1.4e-18}, "its_range_among_the_hybrids_in_decades": 2.9, "in_HSE06": {"coupling_eV_per_u½Å": 0.0002, "coupling_taken_at": "Mg_Hf–N_O(-2)", "Sommerfeld_factor_at_300_K": 27.0, "coefficient_at_300_K_cm³_per_s": 3.6e-14, "cross_section_cm²": {"150 K": 2e-21, "450 K": 1.5e-20}, "its_activation_energy_near_300_K_eV": 0.06}}, "agreement_between_methods": {"the_level_lies": {"in the gap's lower half": "HSE06, DD-r²SCAN, HISS and r²SCAN"}, "the_lower_barrier_on_the_curves_is": {"the hole's": "HSE06, DD-r²SCAN, HISS and r²SCAN"}, "the_electron's_capture_is": {"inverted": "HSE06, DD-r²SCAN, HISS and r²SCAN"}, "the_hole's_capture_is": {"inverted": "HSE06, DD-r²SCAN, HISS and r²SCAN"}, "range_of_λ_among_the_hybrids_as_percent_of_its_mean": 10}, "atoms_in_HSE06": {"orbital_that_takes_the_carrier": "By Löwdin's projections at x = 0.5 and one k-point, which can make like atoms differ, it has 63% on N1 (mostly p), 5% on O5 (mostly p) and 5% on Zr1 (mostly d), and 1% on the half of the atoms that is furthest from the defect.", "bonds_and_near_distances_that_change_most_Å_from_-2_to_-3": ["Mg1–N1 2.451 → 2.205", "O6–Mg1 2.471 → 2.597", "Zr1–N1 2.169 → 2.051", "Zr2–O10 2.215 → 2.309", "Hf1–O11 2.170 → 2.261", "O1–Mg1 2.004 → 2.085"], "columns": "atom | place at x = 0, in Å from the defect's middle | move to x = 1, in Å | moments at x = 0 and 1, in μB | Bader charges likewise", "nearest_atoms": ["Mg1 | -0.66 0.81 -0.65 | 0.10 -0.05 0.09 | 0.03 0.00 | 1.77 1.77", "N1 | 0.66 -0.81 0.65 | -0.04 0.11 -0.04 | 0.69 0.00 | -1.30 -1.76", "O1 | -1.57 2.39 -1.47 | 0.02 -0.02 0.03 | 0.00 0.00 | -1.42 -1.41", "Hf1 | 2.00 -1.65 -0.75 | -0.06 0.05 0.07 | 0.02 0.00 | 2.72 2.71", "O2 | -0.07 1.70 1.18 | -0.01 0.07 0.05 | 0.02 0.00 | -1.39 -1.38", "O3 | -2.03 -0.31 0.55 | -0.06 0.04 -0.01 | 0.03 0.00 | -1.41 -1.41", "Zr1 | 1.65 0.71 1.83 | -0.04 -0.07 -0.03 | 0.03 0.00 | 2.68 2.64", "O4 | 1.11 1.76 -1.49 | 0.00 0.01 -0.02 | 0.00 0.00 | -1.39 -1.40", "Zr2 | -0.99 -1.65 1.81 | 0.08 0.07 -0.06 | 0.02 0.00 | 2.69 2.66", "O5 | 0.46 -0.70 -1.94 | 0.02 -0.03 -0.10 | 0.05 0.00 | -1.40 -1.41", "O6 | -2.30 -0.41 -2.04 | -0.02 -0.03 -0.02 | 0.00 0.00 | -1.38 -1.37", "O7 | 0.42 -0.69 3.15 | -0.01 0.01 0.03 | 0.03 0.00 | -1.38 -1.38", "O8 | 2.52 -2.67 1.10 | 0.05 -0.05 0.01 | 0.04 0.00 | -1.36 -1.37", "O9 | 3.29 -0.31 0.55 | 0.01 -0.02 0.01 | 0.00 0.00 | -1.39 -1.38", "O10 | -1.53 -2.69 3.69 | 0.01 0.00 0.00 | 0.00 0.00 | -1.39 -1.39", "O11 | 3.77 -2.69 -1.45 | -0.01 0.00 0.00 | 0.00 0.00 | -1.39 -1.38"]}, "curves_in_HSE06": {"columns": "x | Q in u½Å | the cell's energy in eV above its own minimum, of Mg_Hf–N_O(-2) | of Mg_Hf–N_O(-3). Brackets mark a point that the curve leaves out, as one charge's electrons are changing their state there or before it, and a dash one that wasn't obtained.", "points": ["-1.73 | -4.65 | 2.597 | 6.253", "-1.26 | -3.40 | 1.397 | 4.443", "-0.82 | -2.22 | 0.597 | 2.968", "-0.39 | -1.06 | 0.138 | 1.788", "0.00 | 0.00 | 0.000 | 0.945", "0.25 | 0.67 | 0.056 | 0.541", "0.50 | 1.35 | 0.225 | 0.245", "0.75 | 2.02 | 0.508 | 0.062", "1.00 | 2.70 | 0.904 | 0.000", "1.38 | 3.71 | 1.705 | 0.149", "1.75 | 4.72 | (2.640) | 0.613", "2.12 | 5.71 | – | 1.416", "2.49 | 6.72 | – | 2.621"]}, "host_crystal": {"primitive_cell_Å": ["0.0000 5.0511 0.0000", "-0.0077 0.0000 5.0781", "5.2654 0.0000 -0.0080"], "supercell_matrix": [[-2, 1, -1], [1, -2, -1], [-1, -2, 1]], "nearest_image_Å": 12.5, "means_over_directions_in_r²SCAN": {"optical_permittivity": 4.88, "static_permittivity": 23.6, "mean_longitudinal_optical_phonon_meV": 83}, "masses_of_one_band_and_valley_in_HSE06": {"electron": {"density_of_states": 1.8, "harmonic_mean": 1.8}, "hole": {"density_of_states": 2.5, "harmonic_mean": 1.7}}}, "notes_on_the_results": {"notes_with_values_in_HSE06_unless_they_name_another_method": ["This Mg_Hf–N_O(-2) lies 0.03 eV above the lowest that was found at that charge, which lies on site 2 of O's 4 kinds (2 Hf and 1 Zr at a mean 2.11 Å in the crystal). The level between the two charges' lowest states, which needs a change of site, is at 2.46 eV from the valence band's edge.", "Mg_Hf–N_O(-2) is never the lowest charge (a negative U), by at least 0.10 eV: -1 and -3 are equal at 2.56 eV from the valence band's edge, though their lowest states and its own aren't all on one kind of site.", "In the search for starts this pair at -2 and -3 lay above its separated parts at every Fermi level, so there it isn't bound, and would last only while they can't move."]}, "run_times": ["HSE06 relaxation and search for lower electronic states in our DFT code, 3 runs (144 atoms): 32 to 34 s each on one H100.", "HSE06 in our DFT code: both charges' relaxations, the points of both curves, and the searches for lower electronic states (144 atoms): 219 s on one H100.", "HSE06 relaxation of the perfect supercell, and band edges in the primitive cell, in our DFT code (144 atoms): 24 s on one H200.", "HSE06 electron–phonon couplings with the band edges in our DFT code (144 atoms): 143 s on one H100.", "DD-r²SCAN in our DFT code: both charges' relaxations, the points of both curves, and the searches for lower electronic states (144 atoms): 278 s on one H100.", "DD-r²SCAN relaxation of the perfect supercell, and band edges in the primitive cell, in our DFT code (144 atoms): 24 s on one H200.", "HISS in our DFT code: both charges' relaxations, the points of both curves, and the searches for lower electronic states (144 atoms): 342 s on one H100.", "HISS relaxation of the perfect supercell, and band edges in the primitive cell, in our DFT code (144 atoms): 34 s on one H200.", "r²SCAN in our DFT code: both charges' relaxations, the points of both curves, and the searches for lower electronic states (144 atoms): 1,052 s on 32 vCPUs (AMD EPYC 9755).", "r²SCAN relaxation of the perfect supercell, and band edges in the primitive cell, in our DFT code (144 atoms): 17 s on 32 vCPUs (AMD EPYC)."]}